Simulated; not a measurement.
{"step": "SiH2* → SiH* + H*", "face": "CoSi₂(111)", "about": "Part of a network of reactions for the thermal atomic layer deposition of CoSi2 on itself. The slab was cut from the crystal at rev-vdW-DF2's lattice (a = 5.349 Å), and is 10.7 Å thick, with its lowest 50% of atoms held and Si outermost. In rev-vdW-DF2 it had the lowest surface energy of 18 endings of 9 low-index faces that aren't polar, each in its smallest cell, at chemical potentials midway between those of the film's equilibria with its two neighbouring solids. In rev-vdW-DF2's tests of this slab with Cl, CO and an adatom, a finer k-mesh than the energies' moved an energy of adsorption by up to 0.02 eV (1.6%), a wider cell (where the site was the same) by 0.01 eV (1.2%), and more held layers by 0.09 eV (7.5%), where the percentages are of those energies' mean size.", "method": "Plane-wave PAW DFT in our DFT code. rev-vdW-DF2 made the structures and vibrations, from starts that learned potentials proposed, and r²SCAN+rVV10, optB88-vdW and RPBE are single points on those structures. optB88-vdW is close kin to rev-vdW-DF2, so their agreement shows little, and RPBE has no dispersion, so it binds large fragments too weakly. A star marks what is adsorbed. Each fragment is alone in its cell on a clean face, where a film that grows is crowded and rough. Energies are electronic, with no zero-point energy unless they say so. The slab is Co36Si72, with its lowest 54 atoms held, in a cell of 1.12 nm² by 27.5 Å, with a dipole correction. Its k-mesh is 2×2 shifted for structures and 3×3 shifted for energies, which are extrapolated from a Gaussian smearing of 0.2 eV. Each energy had a search for lower electronic states. rev-vdW-DF2's also tested for a magnet, and the other methods have spin only where it found one. Wavenumbers are with the slab held still, so by the reduced mass the stretch of a bond to one of its atoms is too low, by up to about half where that atom is much the lighter. Reactants and products are each at their lowest found, and apart, from runs that aren't among those timed here. Atoms count as bonded within 1.22 times the sum of their covalent radii plus 0.1 Å, and hollows of different stacking aren't told apart.", "search": "The learned potential PET-MAD began 18 scans and 40 guesses with the bonds half made, and refined the lowest, which it also tried at 24 other places. Another learned potential climbed from 32 copies of the lowest tops. DFT tried 4 of the lowest paths, and a lower one may exist. Moves between sites and conformers are taken to be faster than the step. One calculator jumped between all these structures, which is the likely cause of any warning on its trajectory's energy.", "known_errors": ["Against 15 barriers of small molecules on Ru, Rh, Ir and NiAl, derived from measurements (three are those of functionals that match molecular beams, one of them RPBE), the mean absolute error was 0.41 eV (46% of the mean size) in rev-vdW-DF2, 0.50 (55%) in r²SCAN+rVV10, 0.35 (39%) in optB88-vdW and 0.16 (18%) in RPBE. On average rev-vdW-DF2 put the 7 from the gas 0.56 eV (77%) too low, the 5 splittings on the surface 0.29 eV (31%) too low and the 3 recombinations 0.28 eV (22%) too high. In rev-vdW-DF2, 29 differences between them of over 0.2 eV (0.87 on average) were 58% off, and 86% had the right sign. So rev-vdW-DF2 missed our pass mark (0.2 eV and 25%, with differences under 50% off and 85% right in sign). RPBE met it. Trends between faces are barely tested. No measured case had a halogen, a precursor or a large ligand, or was on Mo or a silicide.", "A random 162 steps were searched again on PET-MAD alone, about three times as hard and from another seed. In rev-vdW-DF2 its top was over 0.1 eV lower (about 14% of a typical barrier) in 24, and that much higher in 11. Only 10 of the lower ones were converged saddles that lead to the products, and those were at most 0.5 eV lower.", "As a test of the program alone, VASP made r²SCAN+rVV10 single points on the same structures for 1099 steps of smaller fragments without spin. Its barriers differed from our DFT code's by a mean 0.004 eV (0.6% of their mean size), and by at most 0.03."], "outcome": "The top is a saddle that was converged on DFT's forces, with a negative curvature along its mode. DFT relaxations from its two sides gave the structures before and after it. Those could stop at 0.05 eV/Å, so either may be a shelf and no true minimum.", "top_above_the_reactants_eV": {"rev-vdW-DF2": 0.9, "r²SCAN+rVV10": 0.92, "optB88-vdW": 0.92, "RPBE": 0.91, "range": "0.02 eV, 2% of their mean size (0.02 eV without RPBE)"}, "reaction_energy_eV": {"rev-vdW-DF2": -0.26, "r²SCAN+rVV10": -0.53, "optB88-vdW": -0.09, "RPBE": -0.42, "range": "0.44 eV, 135% of their mean size (0.44 eV without RPBE)", "signs": "agree"}, "rates": {"about": "By transition-state theory, at kT/h over the highest in free energy of the top and the two sides, with no tunnelling, diffusion or count of equivalent paths. Where two fragments meet, a constant is per site, and is to be multiplied by both coverages. The adsorbate's atoms vibrate harmonically on a rigid slab, with imaginary modes and those under 50 cm⁻¹ raised to that, which understates the entropy of what is loosely bound.", "°C": [200, 300, 400], "forward": {"rev-vdW-DF2_zero_point_change_to_the_top_eV": -0.07, "rev-vdW-DF2_prefactor_over_the_top_at_300_°C_per_s": "4.0e+12", "log10_rate_constant_per_s": {"rev-vdW-DF2": [3.8, 5.4, 6.5], "r²SCAN+rVV10": [3.5, 5.2, 6.3], "optB88-vdW": [3.6, 5.2, 6.3], "RPBE": [3.6, 5.2, 6.3], "range": [0.3, 0.2, 0.2], "range_without_RPBE": [0.3, 0.2, 0.2]}}, "backward": {"rev-vdW-DF2_zero_point_change_to_the_top_eV": -0.05, "rev-vdW-DF2_prefactor_over_the_top_at_300_°C_per_s": "1.4e+13", "log10_rate_constant_per_s": {"rev-vdW-DF2": [1.3, 3.4, 4.9], "r²SCAN+rVV10": [-1.8, 0.8, 2.7], "optB88-vdW": [2.9, 4.7, 6.0], "RPBE": [-0.6, 1.9, 3.6], "range": [4.7, 3.9, 3.3], "range_without_RPBE": [4.7, 3.9, 3.3]}}}, "in_rev-vdW-DF2": {"apart": {"SiH2*": "Si to 1 Co and 2 Si", "H*": "H to 1 Co and 1 Si", "SiH*": "Si to 3 Co and 4 Si"}, "along_the_path": {"before": {"eV_against_the_top_on_the_structures_mesh": -0.88, "parting_Si1–H3_Å": 1.5, "bonded": "Si to 1 Co and 2 Si"}, "top": {"eV_against_the_top_on_the_structures_mesh": 0.0, "parting_Si1–H3_Å": 2.37, "bonded": "Si to 1 Co and 3 Si; H to 1 Si"}, "after": {"eV_against_the_top_on_the_structures_mesh": -0.19, "parting_Si1–H3_Å": 3.06, "bonded": "Si to 1 Co and 2 Si; H to 1 Si"}}, "at_the_top": {"bonds_to_the_slab_Å": {"Si1–Co(s)": [2.13], "Si1–Si(s)": [2.37, 2.7, 2.74], "H3–Si(s)": [1.55]}, "own_bonds_Å": {"Si1–H2": 1.5}, "bader_charge_e": -0.34, "bader_charges_e": {"Si1": 0.85, "H2": -0.59, "H3": -0.6}, "work_function_eV": {"clean": 5.15, "with_it": 4.8}, "d_band_centre_of_the_bonded_atoms_when_clean_eV": -1.26, "largest_move_of_a_slab_atom_Å": 0.16, "wavenumbers_cm-1": "204i 193 242 361 385 404 474 1804 2116", "structure_Å": "Si1 0.00 0.00 1.40; H2 -0.27 0.34 2.83; H3 -2.03 -1.21 1.64; Co(s) -0.32 0.11 -0.71; Si(s) -2.18 -1.06 0.11; Si(s) 1.71 -1.06 0.15; Si(s) -0.26 2.31 0.03"}}, "run_times": ["a search for a fragment's poses with the learned potential PET-MAD (111 atoms): 162 s on 16 vCPUs (AMD EPYC).", "a search for a step's saddles with the learned potential PET-MAD (111 atoms): 1,901 s on 16 vCPUs (AMD EPYC).", "rev-vdW-DF2 search for a saddle and its ends in our DFT code, with the learned potential PET-MAD choosing the steps, 2 runs (111 atoms): 463 to 878 s each on 16 vCPUs (AMD EPYC).", "rev-vdW-DF2 relaxation of a slab in our DFT code (108 atoms): 32 s on 16 vCPUs (AMD EPYC).", "rev-vdW-DF2 single point on a slab in our DFT code, with a search for lower electronic states, 3 runs (108 to 111 atoms): 19 to 355 s each on 16 vCPUs (AMD EPYC).", "r²SCAN+rVV10 single point on a slab in our DFT code, with a search for lower electronic states, 2 runs (108 to 111 atoms): 115 to 220 s each on 16 vCPUs (AMD EPYC).", "optB88-vdW single point on a slab in our DFT code, with a search for lower electronic states, 2 runs (108 to 111 atoms): 45 to 70 s each on 16 vCPUs (AMD EPYC).", "RPBE single point on a slab in our DFT code, with a search for lower electronic states, 2 runs (108 to 111 atoms): 34 to 59 s each on 16 vCPUs (AMD EPYC).", "searches for saddles and their ends with a learned potential, and not DFT (111 atoms): 15 s on one shared H100.", "rev-vdW-DF2 force constants of an adsorbate by finite differences in our DFT code (111 atoms): 277 s on 16 vCPUs (AMD EPYC)."]}